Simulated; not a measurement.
{"formula": "KCuZrSe3", "space_group": "Cmcm", "property": "band gap", "method": {"name": "HSE06, without phonons or spin–orbit coupling, but for the values that name the coupling", "program": "dft", "known_error": "In our tests on nine compounds of Cu with an early transition metal, HSE06 was usually too wide, by 0.3 eV on average, and in two such oxides of Ag it was within 0.25."}, "notes": ["Coordinates of k are in the reciprocal axes of the conventional cell."], "structure": {"cell": {"a": 3.898, "b": 14.682, "c": 10.206}, "sites": [["K", "4c", 0, 0.2519, 0.25], ["Cu", "4c", 0, 0.5328, 0.25], ["Zr", "4a", 0, 0, 0], ["Se", "4c", 0, 0.9328, 0.25], ["Se", "8f", 0, 0.3765, 0.5541]], "relaxed_in": "r²SCAN", "starting_structure": "a calculated one from the Materials Project"}, "values": {"band_gap_eV": 1.01, "gap_type": "direct", "valence_top_at": "Γ", "conduction_bottom_at": "Γ", "least_direct_gap_eV": 1.01, "band_gap_with_spin_orbit_eV": 0.98}, "measured": ["Measured: band gap 0.9 eV (powder, diffuse reflectance)."], "ground_state": {"method": "r²SCAN", "program": "dft", "energy_above_hull_meV_per_atom": 0, "band_gap_eV": 0.51, "magnetic_order": "none"}, "notes_on_the_results": {"notes": ["The conduction bands are as low at the zone-boundary point k = (0, 1, 0), to within 0.01 eV.", "The gap with spin–orbit coupling is HSE06's, less the 0.03 eV that the coupling takes from the gap in r²SCAN on this structure."]}, "run_times": {"this_property": ["HSE06 single point with band energies (12 atoms, 81 k-points, bands at 5 k-points): 55 s on 16 vCPUs (AMD EPYC).", "r²SCAN+SOC single point with band energies (12 atoms, 81 k-points, with a search for the band edges over many further k-points): 21 s on 16 vCPUs (AMD EPYC).", "Together these used 20 vCPU-minutes.", "Of these, the runs added for a study of the band edges with spin–orbit coupling (methods run: r²SCAN+SOC) used 5.6 vCPU-minutes.", "A calculation may also rest on runs that weren't added for it."]}}